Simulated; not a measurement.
{"formula": "Ca4Mg3Au", "space_group": "P4/mmm", "property": "relaxed structure and formation energy", "method": {"name": "r²SCAN", "program": "dft", "known_error": "On alloys and other crystals with few anions or none in our tests, it missed measured formation enthalpies by 0.05 eV per atom and volumes by 1.5% on average. Its competing phases and elements may have used any of our builds. Put on one zero, their energies agreed within 0.13 meV per atom in nine of ten, but about one magnetic run in fifty ended in another state."}, "notes": ["A learned potential took the relaxation's first steps, and DFT finished it. No distortion of lower symmetry was looked for, except any that an order of spins or orbitals brings, so the crystal may be unstable against one.", "The values with spin–orbit coupling rest on a further run, with no atom moved. All the others leave it out.", "The hull is built from a list of measured and predicted phases of these elements, in the same method. Most of those were relaxed by a learned potential and then loosely by DFT, which in a few left the potential's cell as it was.", "In our tests the cohesive energies of 22 transition metals missed by 0.4 eV per atom on average, and a compound carries its elements' errors in proportion.", "The states at the Fermi level are averaged over about 0.1 eV.", "A label such as Ca1 counts that element's sites, in the structure's order.", "The formation energy is relative to fcc Ca, hcp Mg and fcc Au.", "Our list of phases has no other structure of this formula, so none was compared."], "structure": {"cell": {"a": 3.74, "c": 16.612}, "sites": [["Ca", "2g", 0, 0, 0.1316], ["Ca", "2g", 0, 0, 0.3979], ["Mg", "1c", 0.5, 0.5, 0], ["Mg", "2h", 0.5, 0.5, 0.2624], ["Au", "1d", 0.5, 0.5, 0.5]], "relaxed_in": "r²SCAN", "before_relaxation": {"source": "a calculated one from the Alexandria database", "space_group": "P4/mmm", "cell": {"a": 3.729, "c": 16.8}, "sites": [["Ca", "2g", 0, 0, 0.1309], ["Ca", "2g", 0, 0, 0.3961], ["Mg", "1c", 0.5, 0.5, 0], ["Mg", "2h", 0.5, 0.5, 0.2616], ["Au", "1d", 0.5, 0.5, 0.5]]}}, "values": {"formation_energy_eV_per_atom": -0.258, "energy_above_hull_meV_per_atom": 67, "cohesive_energy_eV_per_atom": 2.37, "band_gap_eV": 0.0, "states_at_fermi_level_per_eV_per_atom": 0.76, "unenhanced_sommerfeld_coefficient_mJ_per_K2_per_mol_of_atoms": 1.8, "density_g_per_cm3": 3.07, "volume_Å3_per_atom": 29.04, "magnetic_order": "none", "formation_energy_with_spin_orbit_eV_per_atom": -0.262, "band_gap_with_spin_orbit_eV": 0.0, "states_at_fermi_level_with_spin_orbit_per_eV_per_atom": 0.74, "dimensions_of_bonding": 3, "is_polar": false, "nearest_neighbours_Å": {"Ca–Au": 3.14, "Ca–Mg": 3.42}, "neighbours": {"Ca1": "8 Mg (4 at 3.42 and 4 at 3.43 Å) and 4 Ca at 3.74 Å [cuboctahedron]", "Ca2": "4 Au at 3.14 Å, 5 Ca (1 at 3.39 and 4 at 3.74 Å) and 4 Mg at 3.47 Å", "Mg1": "8 Ca at 3.43 Å", "Mg2": "8 Ca (4 at 3.42 and 4 at 3.47 Å)", "Au": "8 Ca at 3.14 Å [cube]"}, "shortest_distances_of_other_pairs_Å": {"Mg–Mg": 3.74, "Au–Au": 3.74, "Mg–Au": 3.95}, "lowest_mixture_of_other_formulas": [{"formula": "CaMg2", "space_group": "P6_3/mmc", "share_of_atoms": 0.562, "formation_energy_eV_per_atom": -0.131, "structure_is_from": "the Materials Project"}, {"formula": "Ca5Au2", "space_group": "C2/c", "share_of_atoms": 0.438, "formation_energy_eV_per_atom": -0.573, "structure_is_from": "the Materials Project"}], "energy_above_that_mixture_meV_per_atom": 67}, "notes_on_the_results": {"notes": ["No lower state came from starting with parallel or opposed spins."]}, "run_times": {"relaxation_and_ground_state": ["The learned potential PET-MAD, first guess at the structure, which DFT may not use (8 atoms): 8 s on 4 vCPUs (AMD EPYC).", "r²SCAN single point, 8 runs (8 atoms): from 9 s (196 k-points, light settings) to 17 s (196 k-points, spin-polarised, light settings) on 4 vCPUs (AMD EPYC), summing to 1.8 min.", "r²SCAN single point, 4 runs (16 atoms, spin-polarised, light settings): from 9 s (100 k-points) to 21 s (128 k-points) on 16 vCPUs (AMD EPYC), summing to 50 s.", "r²SCAN relaxation (8 atoms, 196 k-points, 5 steps): 22 s on 4 vCPUs (AMD EPYC).", "r²SCAN single point with band energies (8 atoms, 256 k-points, bands at 124 k-points): 6 s on 16 vCPUs (AMD EPYC).", "r²SCAN single point with density of states (8 atoms, 98 k-points, 784-point k-mesh for the density of states): 20 s on 4 vCPUs (AMD EPYC).", "r²SCAN+SOC single point with density of states (8 atoms, 98 k-points, 784-point k-mesh for the density of states): 18 s on 16 vCPUs (AMD EPYC).", "Together these used 30 vCPU-minutes."]}}